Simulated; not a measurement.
{"formula": "C10H12AgF4N2NbO3", "space_group": "Cmme", "property": "band gap", "method": {"name": "HSE06, without phonons or spin–orbit coupling, but for the values that name the coupling", "program": "dft", "known_error": "In our tests on 25 oxides of early transition metals to which it gave 2 to 4 eV, HSE06 missed the measured gap, mostly an edge of absorption, by 0.4 eV on average, and was usually too wide."}, "notes": ["Coordinates of k are in the reciprocal axes of the conventional cell."], "values": {"band_gap_eV": 3.19, "gap_type": "indirect", "valence_top_at": "zone-boundary point k = (0, 1, 0.5)", "conduction_bottom_at": "Γ", "least_direct_gap_eV": 3.39, "least_direct_gap_at": "zone-boundary point k = (0, 0, 0.5)", "band_gap_with_spin_orbit_eV": 3.16}, "structure": {"cell": {"a": 15.96, "b": 22.544, "c": 3.871}, "sites": [["Ag", "4e", 0.25, 0.25, 0], ["Nb", "4g", 0, 0.25, 0.4401], ["C", "8j", 0.25, 0.0326, 0], ["C", "16o", 0.1827, 0.0643, 0.8635], ["C", "16o", 0.1851, 0.1256, 0.8675], ["O", "4g", 0, 0.25, 0.9784], ["O", "8m", 0, 0.0512, 0.2183], ["N", "8j", 0.25, 0.1559, 0], ["H", "8m", 0, 0.049, 0.9697], ["H", "8m", 0, 0.0932, 0.2718], ["H", "16o", 0.1298, 0.0414, 0.7488], ["H", "16o", 0.1344, 0.1517, 0.7604], ["F", "8m", 0, 0.1642, 0.4915], ["F", "8n", 0.1201, 0.25, 0.495]], "relaxed_in": "r²SCAN+rVV10", "starting_structure": "a measured one from the Crystallography Open Database"}, "ground_state": {"method": "r²SCAN+rVV10", "program": "dft", "energy_above_hull_meV_per_atom": 194, "band_gap_eV": 2.18, "magnetic_order": "none"}, "notes_on_the_results": {"notes": ["The gap with spin–orbit coupling is HSE06's, less the 0.03 eV that the coupling takes from the gap in r²SCAN on this structure.", "The remaining notes are on the crystal's structure and ground state.", "The crystal's relaxation began in space group C2/m with 66 atoms in the primitive cell, and ended within 0.03 Å of the higher symmetry of space group Cmme."]}, "run_times": {"this_property": ["HSE06 single point with band energies (66 atoms, 18 k-points, bands at 4 k-points): 33 s on 32 vCPUs (AMD EPYC).", "r²SCAN single point, 2 runs (66 atoms): 14 s (18 k-points) and 19 s (64 k-points) on 16 vCPUs (AMD EPYC).", "r²SCAN single point with band energies, 2 runs (66 atoms, 18 k-points): 14 s (bands at 10 k-points) and 27 s (bands at 47 k-points) on 16 vCPUs (AMD EPYC).", "r²SCAN+SOC single point with band energies (66 atoms, 18 k-points, with a search for the band edges over many further k-points): 37 s on 16 vCPUs (AMD EPYC).", "Together these used 47 vCPU-minutes.", "Of these, the runs added for a study of the band edges with spin–orbit coupling (methods run: r²SCAN, r²SCAN+SOC) used 30 vCPU-minutes.", "A calculation may also rest on runs that weren't added for it."]}}